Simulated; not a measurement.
{"formula": "GeAsP", "space_group": "P2_1", "property": "refractive index and optical absorption", "method": {"name": "r²SCAN+rVV10 by independent particles, moved to HSE06's gap, without excitons, local fields, phonons or spin–orbit coupling", "program": "dft", "known_error": "In our tests on 54 crystals with direct gaps over 1.2 eV, it missed the refractive index measured below the gap by 3% on average, while Abbe numbers were about a quarter too high, and absorption near the edge was often only half the measured."}, "notes": ["Local fields would lower the index and the absorption most for light polarised perpendicular to its layers. In our tests on four layered semiconductors, that index less the one within the layers was 0.2 to 0.6 too high, so a large birefringence may be half the real one, and a small one many times too small or of the wrong sign.", "The onsets share the error of HSE06's gap. In our tests on 150 semiconductors to which it gave 1 to 4 eV, HSE06 missed the measured gap by 0.3 eV on average, and was up to about 1 eV too narrow in ionic ones.", "Coordinates of k are in the reciprocal axes of the conventional cell."], "caution": "Some of these results are doubtful; see the notes after them.", "structure": {"cell": {"a": 5.103, "b": 5.104, "c": 5.177, "beta": 89.97}, "sites": [["Ge", "2a", 0.2452, 0, 0.0001], ["As", "2a", 0.4068, 0.6559, 0.2918], ["P", "2a", 0.0837, 0.3329, 0.2686]], "relaxed_in": "r²SCAN+rVV10", "starting_structure": "a calculated one from the Alexandria database"}, "values": {"refractive_index_at_long_wavelengths": 3.45, "electronic_permittivity": 11.9, "refractive_index_at_589_nm": 4.26, "refractive_index_at_589_nm_by_polarisation": {"at 41° from a": 4.18, "at 41° from c": 4.31, "along b": 4.3}, "birefringence_at_long_wavelengths": 0.121, "birefringence_at_589_nm": 0.123, "abbe_number": null, "onset_of_direct_absorption_at_1_per_μm_eV": 1.92, "onset_above_band_gap_eV": 0.47, "onset_of_direct_absorption_at_10_per_μm_eV": 2.24, "direct_absorption_at_589_nm_per_μm": 8.0, "efficiency_of_an_ideal_solar_cell_0.5_μm_thick_by_direct_absorption_percent": 17.1}, "ground_state": {"method": "r²SCAN+rVV10", "program": "dft", "energy_above_hull_meV_per_atom": 23, "magnetic_order": "none"}, "notes_on_the_results": {"notes": ["Every transition is moved up by 0.39 eV, which makes the least direct gap 1.92 eV, as in HSE06. The band gap in HSE06 is 1.45 eV, and without phonons nothing is absorbed between the two.", "The transition across r²SCAN+rVV10's least direct gap, at a point near k = (0.2, 0.2, 0), is allowed: its Kane energy 2|p|²/m is 1.70 eV, as a mean over polarisations.", "Some polarisation reaches 1 per μm at 1.92 eV, and at 2.10 eV all of them do, a spread of 0.17 eV. The first polarisation lies along c and the last along a, 89° apart.", "Up to 9 eV, the mean ε₂, smoothed, has peaks of 18 at 3.3 eV and 18 at 4.5 eV.", "Light of 589 nm lies above the direct gap, so the index there is the real part of a complex one, which we haven't tested and which can change fast with the wavelength. The mean index rises by 0.2575 from 656 to 486 nm, for an Abbe number of 12.7, which doesn't count, since the crystal absorbs at or near those wavelengths.", "Sunlight (AM1.5G) offers 30.7 mA/cm² above the band gap of 1.45 eV, of which a film 500 nm thick on a mirror, with no reflection at its front, absorbs 16.3 by direct transitions. With only the radiative loss of a perfect absorber with that gap, a film's efficiency would be 17.1%. With so indirect a gap a real film also absorbs with a phonon's help, as silicon does, and could be far more efficient.", "The remaining notes are on the crystal's structure and ground state.", "At its size, the gap in r²SCAN+rVV10 is typically 20 to 40% too narrow, by our tests, and can be under half the real one."]}, "run_times": {"this_property": ["HSE06 single point with band energies (6 atoms, 108 k-points, bands at 12 k-points): 42 s on 16 vCPUs (AMD EPYC).", "r²SCAN+rVV10 single point with independent-particle optics, 2 runs (6 atoms, 128 k-points): 19 s (1 k-point for the optics, 11 empty bands) and 7.4 min (26 empty bands) on 4 vCPUs (AMD EPYC).", "Together these used 42 vCPU-minutes."]}}